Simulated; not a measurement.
{"material": "VIr on GaAs(001)", "family": "metallic compounds on III–V and II–VI semiconductors", "design": {"semiconductor": "GaAs", "face": "(001)", "contact": "VIr"}, "name": "VIr on GaAs(001)", "semiconductor": "GaAs", "semiconductor_face": "(001)", "contact": "VIr", "contact_structure": "relaxed from COD 2310206", "contact_space_group": "Cmmm", "spin": "none, so any magnetic order is left out", "terminating_element": null, "segregated_element": null, "method": "Periodic cells of alternating semiconductor and contact, each with two interfaces and its own orientation of the contact, which takes the strain. The learned potential PET-MAD chose each cell's endings and arrangement. Our DFT code then relaxed all but the semiconductor's middle in r²SCAN (PAW, 480 eV). A barrier joins r²SCAN's Fermi level to the bulk's HSE06 band edges through the electrostatic potential in that middle, with spin–orbit coupling in the valence edge. It and the interface energy are means of the cell's two interfaces. The interface energy is against the bulk semiconductor and the strained contact, whose strain energy is the learned potential's, at the chemical potentials given, which are in the middle of any range that is left free, and against the pure element for any added atoms. That with no reservoir has each cell at the potentials that favour it least, of those that the two crystals allow. A relaxation has settled once its forces are under 0.12 eV/Å and the next step promises under 0.03 eV, or once they are under 0.35 eV/Å and two steps have gained under 0.03 eV.", "check_against_measurements": {"summary": "This method failed its comparison with measurements on such contacts. Against 47 published barriers of cleanly laid contacts on III–V crystals, nearly all pure metals and two on an antimony-covered face, it was 0.30 eV off (root mean square), and 0.19 eV too low on average. The difference between two contacts on one crystal was 0.22 eV off, which is worse than the 0.17 eV of predicting none, though the difference between two semiconductors under one metal did beat that. These compounds, the ordered alloys and interface energies are unchecked. So these values are this method's, and aren't known to be a real contact's.", "properties": {}}, "notes": ["arsenic's chemical potential is against its layers as r²SCAN relaxed them, which lie much further apart than in grey arsenic", "every interface is clean and at 0 K; the search lets the outer 3 to 4 Å of each crystal mix, which for a reactive metal can take up most or all of the contact, as that may be only 11 Å thick", "the search is short and can miss the lowest arrangement, and the barriers have no image lowering or band bending", "the k-mesh is shifted to leave out the zone's centre, so states at a band's very edge aren't sampled; a negative barrier means that the Fermi level lies in the band, and its size is rough", "VASP supplied the band edges' small steps from the k-mesh to the true extrema, and the spin–orbit shift"], "caution": "Some of these results are doubtful; see the notes after them.", "electron_barrier_eV": 0.5, "hole_barrier_eV": 0.72, "hse06_band_gap_eV": 1.23, "interface_energy_J_per_m2": 1.43, "interface_energy_with_no_reservoir_J_per_m2": 1.9, "values_are": "means over the cells", "cells_without_a_result": 0, "barrier_standard_error_eV": 0.1, "barrier_standard_error_is": "from the 0.14 eV by which such a contact's cells usually scatter", "chemical_potentials_against_the_elements_eV": {"Ga": -0.45, "As": -0.45, "V": -0.61, "Ir": -0.61}, "cells": [{"contact_face": "(010)", "contact_strains_percent": [0.9, -1.3], "area_angstrom2": 64.3, "formula": "As32Ga34Ir40V32", "electron_barrier_eV": 0.51, "hole_barrier_eV": 0.72, "interface_energy_J_per_m2": 1.46, "rough_electron_barriers_at_the_semiconductors_upper_and_lower_faces_from_the_field_in_its_middle_eV": [0.41, 0.61], "k_mesh": [4, 4, 1], "largest_force_eV_per_angstrom": 0.09, "relaxation_settled": true, "thickest_mixed_layer_angstrom": 0.0, "contact_atoms": 72, "contact_atoms_over_3.6_angstrom_from_the_semiconductors": 46, "structure_from_the_learned_potential": {"lattice_angstrom": [[8.019, 0.0, 0.0], [0.0, 8.019, 0.0], [-2.012, 0.004, 38.444]], "species": ["V", "V", "V", "V", "V", "V", "V", "V", "Ir", "Ir", "Ir", "Ir", "Ir", "Ir", "Ir", "Ir", "Ga", "Ga", "Ga", "Ga", "Ga", "Ga", "As", "As", "As", "As", "Ga", "Ga", "Ga", "Ga", "As", "As", "As", "As", "Ga", "Ga", "Ga", "Ga", "As", "As", "As", "As", "Ga", "Ga", "Ga", "Ga", "As", "As", "As", "As", "Ga", "Ga", "Ga", "Ga", "As", "As", "As", "As", "Ga", "Ga", "Ga", "Ga", "As", "As", "As", "As", "Ga", "Ga", "Ga", "Ga", "As", "As", "As", "As", "Ga", "Ga", "Ga", "Ga", "As", "As", "As", "As", "Ir", "Ir", "Ir", "Ir", "Ir", "Ir", "Ir", "Ir", "V", "V", "V", "V", "V", "V", "V", "V", "Ir", "Ir", "Ir", "Ir", "Ir", "Ir", "Ir", "Ir", "V", "V", "V", "V", "V", "V", "V", "V", "Ir", "Ir", "Ir", "Ir", "Ir", "Ir", "Ir", "Ir", "V", "V", "V", "V", "V", "V", "V", "V", "Ir", "Ir", "Ir", "Ir", "Ir", "Ir", "Ir", "Ir"], "cartesian_positions_angstrom": [[6.195, 6.156, -13.577], [1.842, 5.876, -13.577], [4.16, 0.159, -13.574], [5.954, 1.836, -13.585], [2.082, 2.178, -13.584], [3.874, 3.854, -13.574], [7.858, 7.92, -13.563], [0.179, 4.113, -13.56], [6.02, 4.01, -12.213], [2.016, 0.007, -12.211], [4.017, 6.018, -12.143], [0.007, 2.007, -11.943], [4.02, 2.006, -11.899], [5.998, 8.019, -11.797], [0.01, 6.017, -11.754], [2.042, 4.014, -11.793], [7.868, 3.953, -10.398], [0.163, 0.059, -10.396], [5.663, 5.866, -10.238], [2.368, 6.164, -10.239], [2.294, 1.886, -10.126], [5.737, 2.116, -10.119], [2.066, 4.029, -8.659], [5.96, 7.99, -8.654], [5.979, 4.036, -8.497], [2.048, 7.984, -8.495], [0.049, 4.022, -7.132], [7.976, 7.999, -7.13], [3.968, 3.997, -7.062], [4.057, 0.008, -7.059], [4.01, 6.012, -5.667], [4.011, 2.003, -5.656], [8.02, 6.011, -5.689], [8.02, 2.001, -5.714], [6.015, 2.005, -4.253], [6.015, 6.015, -4.253], [2.005, 2.005, -4.253], [2.005, 6.015, -4.253], [6.015, 4.01, -2.835], [6.015, 0.0, -2.835], [2.005, 4.01, -2.835], [2.005, 0.0, -2.835], [0.0, 0.0, -1.418], [0.0, 4.01, -1.418], [4.01, 0.0, -1.418], [4.01, 4.01, -1.418], [0.0, 2.005, 0.0], [0.0, 6.015, 0.0], [4.01, 2.005, 0.0], [4.01, 6.015, 0.0], [2.005, 6.015, 1.418], [2.005, 2.005, 1.418], [6.015, 6.015, 1.418], [6.015, 2.005, 1.418], [2.005, 0.0, 2.835], [2.005, 4.01, 2.835], [6.015, 0.0, 2.835], [6.015, 4.01, 2.835], [4.01, 4.01, 4.253], [4.01, 0.0, 4.253], [8.019, 4.01, 4.253], [8.019, 0.0, 4.253], [4.015, 6.026, 5.684], [4.002, 1.992, 5.684], [8.012, 6.002, 5.684], [8.025, 2.016, 5.684], [2.003, 6.018, 7.08], [6.013, 2.008, 7.079], [2.004, 2.008, 7.11], [6.013, 6.018, 7.11], [2.103, 4.028, 8.536], [6.113, 0.019, 8.536], [1.905, 8.004, 8.537], [5.915, 3.994, 8.536], [4.008, 8.019, 9.72], [-0.002, 4.01, 9.72], [-0.001, 8.017, 10.139], [4.009, 4.008, 10.138], [3.881, 1.749, 11.532], [7.89, 5.758, 11.533], [4.141, 6.27, 11.534], [0.131, 2.261, 11.534], [-0.0, 0.002, 12.753], [4.009, 4.011, 12.753], [6.013, 2.005, 12.848], [2.003, 6.015, 12.848], [2.007, 2.006, 13.179], [6.016, 6.016, 13.179], [4.01, 0.001, 13.32], [0.0, 4.01, 13.32], [1.83, 7.86, 14.62], [5.839, 3.85, 14.62], [2.177, 4.168, 14.624], [6.186, 0.16, 14.624], [3.864, 5.813, 14.692], [7.875, 1.802, 14.692], [0.146, 6.218, 14.696], [4.155, 2.208, 14.697], [4.011, 8.02, 16.172], [2.006, 2.006, 16.157], [6.016, 6.016, 16.155], [0.001, 4.011, 16.172], [2.008, 6.016, 16.578], [0.003, 8.021, 16.597], [4.012, 4.012, 16.597], [6.017, 2.007, 16.577], [7.849, 5.839, 18.058], [5.842, 7.851, 18.055], [1.831, 3.843, 18.055], [3.839, 1.83, 18.058], [2.18, 0.171, 18.059], [0.172, 2.185, 18.061], [4.182, 6.195, 18.061], [6.188, 4.183, 18.058], [2.007, 6.018, 19.536], [0.004, 8.021, 19.533], [4.009, 4.014, 19.533], [6.016, 2.008, 19.528], [0.005, 4.015, 19.972], [6.018, 6.019, 19.97], [2.009, 2.009, 19.971], [4.012, 8.022, 19.971], [5.844, 3.854, 21.436], [3.841, 5.849, 21.449], [7.859, 1.837, 21.437], [1.839, 7.852, 21.453], [0.172, 6.189, 21.452], [6.188, 0.165, 21.439], [2.174, 4.185, 21.456], [4.174, 2.181, 21.44], [-0.002, 4.016, 22.924], [6.018, 6.02, 22.947], [2.007, 2.01, 22.938], [4.017, 8.025, 22.923], [6.019, 2.011, 23.294], [4.018, 4.012, 23.312], [0.001, 8.028, 23.312], [2.009, 6.02, 23.355]]}, "structure_relaxed_in_r2scan": {"lattice_angstrom": [[8.019, 0.0, 0.0], [0.0, 8.019, 0.0], [-2.005, 0.003, 38.407]], "species": ["V", "V", "V", "V", "V", "V", "V", "V", "Ir", "Ir", "Ir", "Ir", "Ir", "Ir", "Ir", "Ir", "Ga", "Ga", "Ga", "Ga", "Ga", "Ga", "As", "As", "As", "As", "Ga", "Ga", "Ga", "Ga", "As", "As", "As", "As", "Ga", "Ga", "Ga", "Ga", "As", "As", "As", "As", "Ga", "Ga", "Ga", "Ga", "As", "As", "As", "As", "Ga", "Ga", "Ga", "Ga", "As", "As", "As", "As", "Ga", "Ga", "Ga", "Ga", "As", "As", "As", "As", "Ga", "Ga", "Ga", "Ga", "As", "As", "As", "As", "Ga", "Ga", "Ga", "Ga", "As", "As", "As", "As", "Ir", "Ir", "Ir", "Ir", "Ir", "Ir", "Ir", "Ir", "V", "V", "V", "V", "V", "V", "V", "V", "Ir", "Ir", "Ir", "Ir", "Ir", "Ir", "Ir", "Ir", "V", "V", "V", "V", "V", "V", "V", "V", "Ir", "Ir", "Ir", "Ir", "Ir", "Ir", "Ir", "Ir", "V", "V", "V", "V", "V", "V", "V", "V", "Ir", "Ir", "Ir", "Ir", "Ir", "Ir", "Ir", "Ir"], "cartesian_positions_angstrom": [[6.187, 6.19, -13.582], [1.846, 5.838, -13.582], [4.178, 0.188, -13.598], [5.889, 1.832, -13.614], [2.145, 2.177, -13.614], [3.856, 3.821, -13.598], [7.837, 7.849, -13.586], [0.196, 4.181, -13.586], [6.018, 4.018, -12.267], [2.016, -0.008, -12.267], [4.017, 6.014, -12.157], [0.007, 2.005, -12.075], [4.017, 2.005, -11.86], [5.984, 8.028, -11.765], [0.007, 6.014, -11.699], [2.049, 4.001, -11.765], [7.836, 3.891, -10.469], [0.197, 0.118, -10.469], [5.686, 5.836, -10.28], [2.347, 6.193, -10.281], [2.349, 1.875, -10.072], [5.682, 2.134, -10.071], [2.061, 4.052, -8.662], [5.967, 7.976, -8.661], [5.981, 4.067, -8.466], [2.045, 7.962, -8.465], [0.056, 4.029, -7.132], [7.97, 8.0, -7.131], [3.959, 3.989, -7.072], [4.067, 0.021, -7.072], [4.01, 6.015, -5.672], [4.01, 2.005, -5.649], [8.02, 6.014, -5.677], [8.02, 2.005, -5.706], [6.015, 2.005, -4.253], [6.015, 6.015, -4.253], [2.005, 2.005, -4.253], [2.005, 6.015, -4.253], [6.015, 4.01, -2.835], [6.015, 0.0, -2.835], [2.005, 4.01, -2.835], [2.005, 0.0, -2.835], [0.0, 0.0, -1.418], [0.0, 4.01, -1.418], [4.01, 0.0, -1.418], [4.01, 4.01, -1.418], [0.0, 2.005, 0.0], [0.0, 6.015, 0.0], [4.01, 2.005, 0.0], [4.01, 6.015, 0.0], [2.005, 6.015, 1.418], [2.005, 2.005, 1.418], [6.015, 6.015, 1.418], [6.015, 2.005, 1.418], [2.005, 0.0, 2.835], [2.005, 4.01, 2.835], [6.015, 0.0, 2.835], [6.015, 4.01, 2.835], [4.01, 4.01, 4.253], [4.01, 0.0, 4.253], [8.019, 4.01, 4.253], [8.019, 0.0, 4.253], [4.02, 6.026, 5.681], [4.005, 1.993, 5.681], [8.015, 6.003, 5.68], [8.03, 2.016, 5.68], [2.008, 6.015, 7.089], [6.018, 2.006, 7.089], [2.008, 2.006, 7.121], [6.018, 6.015, 7.121], [2.105, 4.027, 8.539], [6.115, 0.017, 8.539], [1.915, 8.004, 8.539], [5.924, 3.994, 8.54], [4.015, 8.021, 9.741], [0.005, 4.011, 9.741], [0.005, 8.021, 10.16], [4.015, 4.012, 10.16], [3.907, 1.765, 11.502], [7.917, 5.774, 11.502], [4.125, 6.259, 11.503], [0.115, 2.249, 11.503], [0.006, 0.002, 12.786], [4.016, 4.012, 12.786], [6.021, 2.007, 12.831], [2.011, 6.017, 12.832], [2.011, 2.007, 13.155], [6.021, 6.017, 13.154], [4.016, 0.002, 13.297], [0.006, 4.012, 13.297], [1.843, 7.851, 14.613], [5.853, 3.842, 14.612], [2.179, 4.183, 14.612], [6.189, 0.173, 14.612], [3.865, 5.815, 14.676], [7.874, 1.806, 14.676], [0.158, 6.218, 14.676], [4.168, 2.209, 14.676], [4.016, 8.022, 16.154], [2.011, 2.007, 16.119], [6.021, 6.017, 16.119], [0.006, 4.012, 16.154], [2.011, 6.017, 16.557], [0.006, 8.022, 16.582], [4.017, 4.012, 16.582], [6.021, 2.007, 16.557], [7.842, 5.835, 18.034], [5.843, 7.839, 18.031], [1.834, 3.83, 18.031], [3.833, 1.824, 18.032], [2.189, 0.185, 18.031], [0.19, 2.191, 18.032], [4.2, 6.199, 18.034], [6.2, 4.195, 18.031], [2.012, 6.017, 19.495], [0.006, 8.022, 19.508], [4.017, 4.013, 19.508], [6.021, 2.007, 19.496], [0.008, 4.012, 19.94], [6.021, 6.017, 19.949], [2.012, 2.007, 19.942], [4.015, 8.022, 19.94], [5.842, 3.829, 21.414], [3.834, 5.844, 21.42], [7.843, 1.832, 21.414], [1.829, 7.835, 21.419], [0.189, 6.19, 21.42], [6.201, 0.186, 21.414], [2.194, 4.199, 21.419], [4.2, 2.183, 21.414], [0.004, 4.014, 22.877], [6.021, 6.017, 22.899], [2.012, 2.007, 22.864], [4.019, 8.02, 22.877], [6.021, 2.007, 23.328], [4.02, 4.016, 23.288], [0.004, 8.019, 23.287], [2.012, 6.017, 23.316]]}}, {"contact_face": "(110)", "contact_strains_percent": [0.9, -3.8], "area_angstrom2": 48.2, "formula": "As27Ga24Ir24V24", "electron_barrier_eV": 0.5, "hole_barrier_eV": 0.73, "interface_energy_J_per_m2": 1.4, "k_mesh": [6, 4, 1], "largest_force_eV_per_angstrom": 0.112, "relaxation_settled": true, "thickest_mixed_layer_angstrom": 0.0, "contact_atoms": 48, "contact_atoms_over_3.6_angstrom_from_the_semiconductors": 32, "structure_from_the_learned_potential": {"lattice_angstrom": [[4.01, 4.01, 0.0], [-8.019, 4.01, 0.0], [-1.515, 1.513, 38.049]], "species": ["V", "V", "V", "V", "Ir", "Ir", "Ir", "Ir", "Ir", "Ir", "Ir", "Ir", "V", "V", "V", "V", "As", "As", "As", "Ga", "Ga", "Ga", "As", "As", "As", "Ga", "Ga", "Ga", "As", "As", "As", "Ga", "Ga", "Ga", "As", "As", "As", "Ga", "Ga", "Ga", "As", "As", "As", "Ga", "Ga", "Ga", "As", "As", "As", "Ga", "Ga", "Ga", "As", "As", "As", "Ga", "Ga", "Ga", "As", "As", "As", "Ga", "Ga", "Ga", "As", "As", "As", "V", "V", "V", "V", "Ir", "Ir", "Ir", "Ir", "Ir", "Ir", "Ir", "Ir", "V", "V", "V", "V", "V", "V", "V", "V", "Ir", "Ir", "Ir", "Ir", "Ir", "Ir", "Ir", "Ir", "V", "V", "V", "V"], "cartesian_positions_angstrom": [[-0.53, 4.518, -15.918], [-2.53, 2.528, -15.91], [-3.496, 7.524, -15.901], [-5.505, 5.504, -15.89], [2.004, 4.012, -15.586], [0.01, 1.998, -15.534], [-5.002, 2.985, -15.481], [-3.017, 5.036, -15.473], [0.546, 5.428, -13.707], [-1.532, 3.522, -13.749], [-4.553, 6.597, -13.704], [-6.484, 4.491, -13.738], [0.968, 2.993, -13.307], [-0.971, 1.017, -13.305], [-4.011, 4.005, -13.142], [-2.005, 6.007, -13.113], [-3.945, 2.252, -11.429], [0.007, 1.987, -11.291], [-4.075, 5.763, -11.428], [-1.999, 2.044, -9.876], [-2.005, 6.009, -10.032], [-6.012, 5.966, -9.87], [-2.007, 4.059, -8.523], [2.007, 4.006, -8.526], [-6.008, 3.95, -8.519], [-4.006, 4.007, -7.087], [0.004, 4.013, -7.094], [4.008, 4.003, -7.092], [-4.015, 6.012, -5.678], [0.0, 2.003, -5.686], [-4.003, 2.002, -5.678], [-2.005, 2.005, -4.253], [-2.005, 6.015, -4.253], [-6.015, 6.015, -4.253], [-2.005, 4.01, -2.835], [-6.015, 4.01, -2.835], [2.005, 4.01, -2.835], [0.0, 0.0, -1.418], [0.0, 4.01, -1.418], [-4.01, 4.01, -1.418], [0.0, 2.005, 0.0], [0.0, 6.015, 0.0], [-4.01, 6.015, 0.0], [-2.005, 6.015, 1.418], [2.005, 2.005, 1.418], [-2.005, 2.005, 1.418], [-6.015, 4.01, 2.835], [2.005, 4.01, 2.835], [-2.005, 4.01, 2.835], [0.0, 4.01, 4.253], [-4.01, 4.01, 4.253], [0.0, 0.0, 4.253], [-0.002, 6.008, 5.676], [-4.01, 6.02, 5.677], [-0.002, 2.005, 5.686], [-2.005, 6.016, 7.086], [-6.011, 6.021, 7.091], [-2.013, 2.007, 7.093], [2.002, 4.012, 8.524], [-5.961, 4.006, 8.518], [-2.06, 4.017, 8.524], [-7.978, 4.008, 9.866], [-0.044, 4.011, 9.876], [-4.012, 4.013, 10.03], [0.008, 1.999, 11.285], [-3.773, 6.082, 11.424], [-0.258, 5.957, 11.425], [-4.017, 4.016, 13.109], [-2.015, 6.014, 13.139], [0.974, 2.983, 13.302], [-0.997, 1.044, 13.3], [-4.603, 6.57, 13.7], [0.58, 5.477, 13.7], [-6.502, 4.487, 13.732], [-1.527, 3.548, 13.744], [-3.042, 5.032, 15.47], [-4.999, 3.006, 15.476], [-0.003, 2.006, 15.529], [1.992, 4.021, 15.584], [-3.514, 7.522, 15.887], [-5.536, 5.511, 15.899], [-0.532, 4.54, 15.9], [-2.522, 2.54, 15.908], [-2.446, 6.454, 17.669], [-1.456, 1.452, 17.716], [-4.449, 4.451, 17.671], [0.55, 3.46, 17.712], [-1.956, 3.964, 18.091], [-4.962, 6.963, 18.092], [0.045, 5.971, 18.092], [-6.971, 4.962, 18.089], [-3.466, 5.465, 19.942], [1.556, 4.457, 19.964], [-5.473, 3.463, 19.942], [-0.45, 2.456, 19.969], [-0.955, 4.967, 20.338], [-3.951, 7.953, 20.366], [-2.964, 2.961, 20.34], [-5.954, 5.949, 20.367]]}, "structure_relaxed_in_r2scan": {"lattice_angstrom": [[4.01, 4.01, 0.0], [-8.019, 4.01, 0.0], [-1.512, 1.51, 38.032]], "species": ["V", "V", "V", "V", "Ir", "Ir", "Ir", "Ir", "Ir", "Ir", "Ir", "Ir", "V", "V", "V", "V", "As", "As", "As", "Ga", "Ga", "Ga", "As", "As", "As", "Ga", "Ga", "Ga", "As", "As", "As", "Ga", "Ga", "Ga", "As", "As", "As", "Ga", "Ga", "Ga", "As", "As", "As", "Ga", "Ga", "Ga", "As", "As", "As", "Ga", "Ga", "Ga", "As", "As", "As", "Ga", "Ga", "Ga", "As", "As", "As", "Ga", "Ga", "Ga", "As", "As", "As", "V", "V", "V", "V", "Ir", "Ir", "Ir", "Ir", "Ir", "Ir", "Ir", "Ir", "V", "V", "V", "V", "V", "V", "V", "V", "Ir", "Ir", "Ir", "Ir", "Ir", "Ir", "Ir", "Ir", "V", "V", "V", "V"], "cartesian_positions_angstrom": [[-0.536, 4.519, -15.923], [-2.539, 2.534, -15.9], [-3.492, 7.526, -15.907], [-5.495, 5.491, -15.881], [2.003, 4.006, -15.58], [0.009, 1.998, -15.53], [-5.013, 2.99, -15.449], [-3.021, 5.043, -15.448], [0.535, 5.423, -13.683], [-1.55, 3.535, -13.71], [-4.569, 6.62, -13.665], [-6.494, 4.498, -13.695], [0.952, 3.007, -13.325], [-0.982, 1.036, -13.329], [-4.018, 4.015, -13.115], [-2.012, 6.014, -13.074], [-3.921, 2.266, -11.423], [0.021, 1.979, -11.273], [-4.097, 5.757, -11.416], [-1.988, 2.023, -9.88], [-2.001, 6.012, -10.068], [-6.016, 5.976, -9.858], [-2.011, 4.061, -8.527], [2.006, 4.006, -8.501], [-6.001, 3.942, -8.514], [-4.004, 4.004, -7.092], [-0.006, 4.018, -7.096], [4.017, 3.994, -7.093], [-4.016, 6.007, -5.668], [0.0, 2.003, -5.682], [-4.002, 2.004, -5.668], [-2.005, 2.005, -4.253], [-2.005, 6.015, -4.253], [-6.015, 6.015, -4.253], [-2.005, 4.01, -2.835], [-6.015, 4.01, -2.835], [2.005, 4.01, -2.835], [0.0, 0.0, -1.418], [0.0, 4.01, -1.418], [-4.01, 4.01, -1.418], [0.0, 2.005, 0.0], [0.0, 6.015, 0.0], [-4.01, 6.015, 0.0], [-2.005, 6.015, 1.418], [2.005, 2.005, 1.418], [-2.005, 2.005, 1.418], [-6.015, 4.01, 2.835], [2.005, 4.01, 2.835], [-2.005, 4.01, 2.835], [0.0, 4.01, 4.253], [-4.01, 4.01, 4.253], [0.0, 0.0, 4.253], [-0.001, 6.008, 5.667], [-4.004, 6.021, 5.668], [-0.0, 2.005, 5.681], [-2.001, 6.011, 7.091], [-6.002, 6.011, 7.092], [-2.015, 2.014, 7.096], [2.006, 4.012, 8.501], [-5.949, 4.0, 8.512], [-2.057, 4.019, 8.527], [-7.983, 4.016, 9.857], [-0.021, 3.998, 9.882], [-4.01, 4.01, 10.065], [0.018, 1.988, 11.278], [-3.76, 6.104, 11.413], [-0.268, 5.936, 11.421], [-4.013, 4.025, 13.085], [-2.017, 6.029, 13.108], [0.968, 2.997, 13.328], [-1.011, 1.06, 13.324], [-4.618, 6.582, 13.664], [0.584, 5.483, 13.682], [-6.511, 4.493, 13.694], [-1.532, 3.564, 13.709], [-3.047, 5.029, 15.446], [-5.003, 3.013, 15.447], [-0.001, 2.003, 15.529], [2.0, 4.017, 15.584], [-3.498, 7.511, 15.883], [-5.531, 5.506, 15.906], [-0.532, 4.551, 15.899], [-2.512, 2.544, 15.92], [-2.443, 6.448, 17.663], [-1.465, 1.454, 17.707], [-4.447, 4.445, 17.658], [0.537, 3.464, 17.694], [-1.957, 3.964, 18.08], [-4.961, 6.96, 18.071], [0.044, 5.974, 18.08], [-6.972, 4.96, 18.061], [-3.469, 5.465, 19.941], [1.557, 4.454, 19.97], [-5.477, 3.466, 19.942], [-0.448, 2.453, 19.98], [-0.956, 4.972, 20.341], [-3.948, 7.95, 20.358], [-2.968, 2.967, 20.349], [-5.953, 5.947, 20.355]]}}], "notes_on_the_results": {"notes": ["in cell 2 the two interfaces together are rich in the semiconductor's anions, as the search could choose among a face's endings and add atoms; a real contact with fewer to draw on could have another barrier", "the search could add or remove atoms at the chemical potentials given, as if from a reservoir, and the interface energy includes what that gained; had the two crystals been their only source, with pure elements left over, the same cells would give 1.90 J/m², or less if those elements reacted in turn", "the calculated gap is 0.2 to 0.4 eV narrower than the measured one"]}, "run_times": ["structure search with the learned potential PET-MAD, 3 runs (99 to 181 atoms): 733 to 983 s each on 16 vCPUs (AMD EPYC).", "r²SCAN relaxation in our DFT code, 2 runs (99 to 138 atoms): 171 to 259 s each on 16 vCPUs (AMD EPYC, Intel Xeon).", "r²SCAN single point in our DFT code (138 atoms): 1,509 s on 16 vCPUs (AMD EPYC).", "r²SCAN single point in our DFT code (99 atoms): 170 s on 16 vCPUs (AMD EPYC)."]}